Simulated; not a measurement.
{"formula": "Cu3SbSe3", "space_group": "Pnma", "property": "relaxed structure and ground state", "method": {"name": "PBE+D3", "program": "dft", "in_general": "The crystal is relaxed with density functional theory in a plane-wave PAW code, using PBE+D3, with spin. That is PBE, a GGA functional, with the D3(BJ) correction for dispersion forces. DFT starts from a learned potential's guess (PET-MAD or PET-OMat) where that lies near the starting structure, and from the starting structure too where the guess goes far. A few collinear magnetic orders are tried wherever a moment survives, and the relaxation keeps the starting symmetry unless such an order lowers it. All this is at 0 K, for perfectly ordered crystals, without zero-point energy, spin–orbit coupling or a Hubbard U."}, "structure": {"cell": {"a": 7.716, "b": 10.29, "c": 6.791}, "sites": [["Cu", "4c", 0.0978, 0.25, 0.0644], ["Cu", "8d", 0.089, 0.0477, 0.3143], ["Sb", "4c", 0.2496, 0.25, 0.5748], ["Se", "4c", -0.0478, 0.25, 0.3822], ["Se", "8d", 0.1501, 0.0676, 0.8392]], "relaxed_in": "PBE+D3", "starting_structure": "a measured one from the Crystallography Open Database", "before_relaxation": {"space_group": "Pnma", "cell": {"a": 7.986, "b": 10.614, "c": 6.837}, "sites": [["Cu", "4c", 0.1912, 0.25, 0.0691], ["Cu", "8d", 0.0913, 0.0427, 0.2554], ["Sb", "4c", 0.2511, 0.25, 0.6115], ["Se", "4c", 0.006, 0.25, 0.3643], ["Se", "8d", 0.1611, 0.0658, 0.8447]]}}, "values": {"volume_Å3_per_atom": 19.26, "density_g_per_cm3": 6.77, "formation_energy_eV_per_atom": -0.087, "band_gap_eV": 0.42, "least_direct_gap_eV": 0.48, "magnetic_order": "none"}, "measured": ["Measured at an unlisted temperature: a = 7.986 Å, b = 10.614 Å and c = 6.837 Å (Pfitzner, Zeitschrift für anorganische und allgemeine Chemie 621, 685, 1995; COD 1536567). The relaxed volume is 7.0% smaller. In the measured cell, the relaxed fractional coordinates put the farthest atom 0.75 Å from its measured place. One Sb atom's nearest Cu in the measured crystal lies at 3.16 Å, and in the relaxed one those two lie 3.53 Å apart. One Cu atom's 4 nearest Se in the measured crystal lie at a mean of 2.52 Å, and in the relaxed one the same atoms lie at a mean of 2.60 Å. Either the calculation or the measurement may be at fault, since published coordinates are often much less sure than the cell."], "notes_on_the_results": {"notes": ["Relaxed Cu₃SbSe₃: space group Pnma, 28 atoms in the primitive cell, 19.26 Å³ per atom, 6.77 g/cm³", "Neighbours: Cu1 has 4 Se (1 at 2.43, 2 at 2.45 and 1 at 2.76 Å), 2 Cu at 2.69 Å and 1 Sb at 2.85 Å [CuSe₄, with angles of 85, 100, 110 and 129°]. Cu2 has 3 Se (1 at 2.34, 1 at 2.38 and 1 at 2.43 Å), 2 Cu at 2.69 and 3.03 Å and 1 Sb at 3.00 Å [1 more Se at 3.27 Å]. Sb has 3 Se (1 at 2.64 and 2 at 2.71 Å) and 3 Cu (1 at 2.85 and 2 at 3.00 Å) [1 more Se at 3.47 Å]. Se1 has 4 Cu (2 at 2.38, 1 at 2.43 and 1 at 2.76 Å) and 1 Sb at 2.64 Å. Se2 has 3 Cu (1 at 2.34, 1 at 2.43 and 1 at 2.45 Å) and 1 Sb at 2.71 Å.", "DFT ends in this structure both from the starting structure and from a learned potential's guess.", "Formation energy: −0.087 eV per atom, from fcc Cu (space group Fm-3m), rhombohedral Sb (space group R-3m) and trigonal Se (space group P3_121).", "Magnetism: no moments survive from a start with parallel spins.", "Band gap (PBE+D3): 0.42 eV, indirect, from Γ to a point near k = (0, 0.29, 0.22). At their nearest, the two edges' k-points lie 0.27 Å⁻¹ apart. The least direct gap is 0.48 eV, at Γ. Here k is in the reciprocal axes of the conventional cell."]}, "run_times": {"this_calculation": ["The learned potential PET-MAD, first guess at the structure, which DFT may not use (28 atoms): 16 s on 4 vCPUs (AMD EPYC).", "PBE+D3 single point, 5 runs (28 atoms): from 34 s (72 k-points) to 54 s (96 k-points) on 4 vCPUs (AMD EPYC), summing to 3.7 min.", "PBE+D3 relaxation, 2 runs (28 atoms): 33 s (36 k-points, 14 steps) and 33 s (24 k-points, 13 steps) on 16 vCPUs.", "PBE+D3 single point with band energies, 2 runs (28 atoms, 54 k-points): 17 s (bands at 28 k-points) and 24 s (bands at 73 k-points) on 16 vCPUs (AMD EPYC).", "PBE+D3 single point with band energies (28 atoms, 54 k-points, bands at 10 k-points): 31 s on 4 vCPUs (AMD EPYC).", "s-dftd3, D3 dispersion energies at several volumes (28 atoms): 1 s on 4 vCPUs (Intel Xeon).", "Together these used 47 vCPU-minutes."]}}